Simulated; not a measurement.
{"material": "AuGa on β-Ga₂O₃(100)", "family": "contacts to zinc oxide and gallium oxide", "design": {"semiconductor": "beta-Ga2O3", "face": "(100)", "contact": "AuGa"}, "name": "AuGa on β-Ga₂O₃(100)", "semiconductor": "beta-Ga2O3", "semiconductor_face": "(100)", "contact": "AuGa", "contact_structure": "relaxed from COD 9008926", "contact_space_group": "Pnma", "spin": "none, so any magnetic order is left out", "terminating_element": null, "segregated_element": null, "method": "Periodic cells of alternating semiconductor and contact, each with two interfaces and its own orientation of the contact, which takes the strain. The learned potential PET-MAD chose each cell's endings and arrangement. The DFT code then relaxed all but the semiconductor's middle in r²SCAN (PAW, 480 eV). A barrier joins r²SCAN's Fermi level to the bulk's HSE06 band edges through the electrostatic potential in that middle. It and the interface energy are means of the cell's two interfaces. The interface energy is against the bulk semiconductor and the strained contact, whose strain energy is the learned potential's, at the chemical potentials given, which are in the middle of any range that is left free, and against the pure element for any added atoms. That with no reservoir has each cell at the potentials that favour it least, of those that the two crystals allow. A relaxation has settled once its forces are under 0.12 eV/Å and the next step promises under 0.03 eV, or once they are under 0.35 eV/Å and two steps have gained under 0.03 eV.", "check_against_measurements": {"summary": "This method failed its comparison with measurements on such contacts. Against published electron barriers of 28 contacts on ZnO and β-Ga₂O₃, it was 0.57 eV off (root mean square), and 0.28 eV too low on average. The difference between two contacts was 0.75 eV off, which is worse than the 0.25 eV of predicting none, as it makes barriers vary with the metal far more than measured ones do. Compounds and interface energies are unchecked. That comparison came before the search was made to favour stoichiometric faces, and a rerun of most of its cases was still worse than predicting none. The calculated gaps of ZnO and β-Ga₂O₃ are only 2.50 and 4.19 eV, against a measured 3.35 (as quoted in Allen's thesis, University of Canterbury, 2008) and 4.88 (as quoted by Mock et al., Physical Review B 96, 245205, 2017), so hole barriers are probably too low. So these values are this method's, and aren't known to be a real contact's.", "properties": {}}, "notes": ["every interface is clean and at 0 K; the search lets the outer 3 to 4 Å of each crystal mix, which for a reactive metal can take up most or all of the contact, as that may be only 11 Å thick", "the search is short and can miss the lowest arrangement, and the barriers have no image lowering or band bending", "the k-mesh is shifted to leave out the zone's centre, so states at a band's very edge aren't sampled; a negative barrier means that the Fermi level lies in the band, and its size is rough", "in choosing the cells, any more or less O than a stoichiometric face has was priced at whichever end of the semiconductor's range of chemical potentials favours it least"], "caution": "Some of these results are doubtful; see the notes after them.", "electron_barrier_eV": 0.21, "hole_barrier_eV": 3.97, "hse06_band_gap_eV": 4.19, "interface_energy_J_per_m2": 1.28, "interface_energy_with_no_reservoir_J_per_m2": 1.37, "values_are": "means over the cells", "cells_without_a_result": 0, "barrier_standard_error_eV": 0.19, "barrier_standard_error_is": "from the 0.27 eV by which such a contact's cells usually scatter", "chemical_potentials_against_the_elements_eV": {"Ga": -0.22, "O": -3.33, "Au": -0.22}, "cells": [{"contact_face": "(010)", "contact_strains_percent": [-4.3, -6.2], "area_angstrom2": 35.3, "formula": "Au11Ga47O50", "electron_barrier_eV": 0.03, "hole_barrier_eV": 4.16, "interface_energy_J_per_m2": 1.3, "rough_electron_barriers_at_the_semiconductors_upper_and_lower_faces_from_the_field_in_its_middle_eV": [-0.24, 0.3], "k_mesh": [6, 4, 1], "largest_force_eV_per_angstrom": 0.089, "relaxation_settled": true, "thickest_mixed_layer_angstrom": 0.0, "contact_atoms": 25, "contact_atoms_over_3.6_angstrom_from_the_semiconductors": 16, "structure_from_the_learned_potential": {"lattice_angstrom": [[0.0, 5.808, 0.0], [-6.077, 0.0, 0.0], [0.491, -2.579, 38.871]], "species": ["Au", "Ga", "Ga", "Au", "Ga", "Ga", "O", "Ga", "O", "O", "O", "Ga", "Ga", "Ga", "O", "O", "O", "O", "Ga", "Ga", "Ga", "Ga", "O", "O", "O", "O", "O", "O", "O", "O", "Ga", "Ga", "Ga", "Ga", "O", "O", "O", "O", "Ga", "Ga", "Ga", "Ga", "O", "O", "O", "O", "O", "O", "O", "O", "Ga", "Ga", "Ga", "Ga", "O", "O", "O", "O", "Ga", "Ga", "Ga", "Ga", "O", "O", "O", "O", "O", "O", "O", "O", "Ga", "Ga", "Ga", "Ga", "O", "O", "O", "O", "Ga", "Ga", "Ga", "Ga", "O", "O", "O", "O", "O", "O", "Ga", "Ga", "Ga", "Au", "Ga", "Au", "Ga", "Au", "Ga", "Au", "Ga", "Au", "Au", "Ga", "Ga", "Au", "Ga", "Au", "Ga", "Au"], "cartesian_positions_angstrom": [[-3.086, 0.085, -14.484], [-0.913, 4.345, -14.337], [-5.181, 1.696, -14.266], [-3.052, 3.014, -13.744], [-1.275, 1.298, -13.116], [-4.872, 4.688, -13.067], [-1.418, 1.481, -11.108], [-3.035, 2.922, -11.036], [-4.665, 4.373, -11.08], [-4.607, 1.717, -10.985], [-1.468, 4.131, -10.948], [-6.075, 2.922, -10.696], [-1.505, 5.733, -10.019], [-4.568, 0.133, -10.015], [-3.034, 0.055, -9.041], [-3.041, 2.901, -9.02], [-6.077, 0.06, -8.993], [-6.075, 2.896, -8.847], [-1.567, 2.92, -7.869], [-4.509, 2.926, -7.863], [-3.038, 5.758, -7.037], [-6.076, 5.738, -7.035], [-1.534, 4.542, -7.037], [-4.541, 4.541, -7.022], [-4.54, 1.338, -6.913], [-1.536, 1.34, -6.908], [-3.037, 0.153, -5.068], [0.001, 0.149, -5.083], [-3.038, 2.77, -4.931], [0.0, 2.77, -4.931], [-1.519, 1.561, -4.864], [-4.557, 1.561, -4.864], [-3.038, 4.38, -4.054], [0.0, 4.38, -4.054], [-1.519, 4.423, -3.02], [-4.557, 4.423, -3.02], [-1.519, 1.426, -2.931], [-4.557, 1.426, -2.931], [0.0, 1.469, -1.897], [-3.038, 1.469, -1.897], [-1.519, 4.288, -1.087], [-4.557, 4.288, -1.087], [0.0, 3.079, -1.02], [-3.038, 3.079, -1.02], [0.0, 5.69, -0.913], [-3.038, 5.69, -0.913], [-1.519, 4.504, 0.913], [-4.557, 4.504, 0.913], [-1.519, 1.308, 1.02], [-4.557, 1.308, 1.02], [0.0, 0.099, 1.087], [-3.038, 0.099, 1.087], [-1.519, 2.918, 1.897], [-4.557, 2.918, 1.897], [0.0, 2.961, 2.931], [-3.038, 2.961, 2.931], [0.0, 5.772, 3.02], [-3.038, 5.772, 3.02], [-4.557, 0.006, 4.054], [-1.519, 0.006, 4.054], [0.0, 2.826, 4.864], [-3.038, 2.826, 4.864], [-4.557, 1.616, 4.931], [-1.519, 1.616, 4.931], [-4.557, 4.24, 5.094], [-1.518, 4.237, 5.081], [-3.023, 3.04, 6.913], [-0.015, 3.04, 6.914], [-3.026, 5.628, 7.063], [-0.014, 5.629, 7.066], [-4.558, 4.436, 7.052], [-1.52, 4.42, 7.052], [-3.004, 1.455, 7.849], [-0.033, 1.456, 7.852], [-4.556, 1.51, 8.852], [-1.52, 1.497, 8.984], [-4.557, 4.289, 9.029], [-1.52, 4.291, 9.081], [-6.063, 4.348, 10.06], [-3.052, 4.336, 10.062], [-4.555, 1.383, 10.695], [-1.529, 1.269, 10.897], [-6.018, 0.157, 10.979], [-3.102, 0.147, 10.981], [-5.975, 2.757, 11.113], [-3.128, 2.75, 11.121], [-1.523, 1.56, 12.866], [-1.505, 4.309, 12.92], [-0.139, 2.982, 13.048], [-2.931, 3.027, 13.088], [-1.453, 5.818, 14.059], [-4.632, 3.09, 14.829], [-4.448, 5.176, 16.349], [-1.987, 0.331, 16.422], [-0.19, 2.294, 16.534], [-2.596, 3.217, 16.667], [-1.306, 4.348, 18.508], [-5.662, 0.43, 18.4], [-3.138, 1.317, 18.489], [-4.909, 3.296, 18.62], [-2.598, 3.15, 20.439], [-4.362, 5.132, 20.447], [-0.14, 2.17, 20.511], [-1.884, 0.257, 20.563], [-1.262, 4.23, 22.427], [-5.65, 0.407, 22.441], [-3.148, 1.287, 22.606], [-4.855, 3.295, 22.421]]}, "structure_relaxed_in_r2scan": {"lattice_angstrom": [[0.0, 5.808, 0.0], [-6.077, 0.0, 0.0], [0.58, -2.572, 38.9]], "species": ["Au", "Ga", "Ga", "Au", "Ga", "Ga", "O", "Ga", "O", "O", "O", "Ga", "Ga", "Ga", "O", "O", "O", "O", "Ga", "Ga", "Ga", "Ga", "O", "O", "O", "O", "O", "O", "O", "O", "Ga", "Ga", "Ga", "Ga", "O", "O", "O", "O", "Ga", "Ga", "Ga", "Ga", "O", "O", "O", "O", "O", "O", "O", "O", "Ga", "Ga", "Ga", "Ga", "O", "O", "O", "O", "Ga", "Ga", "Ga", "Ga", "O", "O", "O", "O", "O", "O", "O", "O", "Ga", "Ga", "Ga", "Ga", "O", "O", "O", "O", "Ga", "Ga", "Ga", "Ga", "O", "O", "O", "O", "O", "O", "Ga", "Ga", "Ga", "Au", "Ga", "Au", "Ga", "Au", "Ga", "Au", "Ga", "Au", "Au", "Ga", "Ga", "Au", "Ga", "Au", "Ga", "Au"], "cartesian_positions_angstrom": [[-3.105, 0.086, -14.52], [-0.924, 4.399, -14.354], [-5.213, 1.685, -14.371], [-3.062, 3.01, -13.689], [-1.249, 1.291, -13.156], [-4.918, 4.696, -13.115], [-1.398, 1.501, -11.058], [-3.014, 2.912, -11.081], [-4.69, 4.374, -11.064], [-4.6, 1.731, -10.916], [-1.466, 4.138, -10.888], [-6.069, 2.932, -10.67], [-1.5, 5.754, -10.003], [-4.571, 0.121, -10.011], [-3.038, 0.048, -9.005], [-3.036, 2.908, -8.966], [-6.072, 0.057, -8.948], [-6.07, 2.909, -8.804], [-1.563, 2.933, -7.857], [-4.504, 2.933, -7.852], [-3.036, 5.757, -7.041], [-6.072, 5.734, -7.03], [-1.531, 4.542, -6.966], [-4.539, 4.537, -6.955], [-4.54, 1.34, -6.869], [-1.533, 1.344, -6.869], [-3.036, 0.164, -5.025], [0.001, 0.16, -5.039], [-3.038, 2.77, -4.931], [0.0, 2.77, -4.931], [-1.519, 1.561, -4.864], [-4.557, 1.561, -4.864], [-3.038, 4.38, -4.054], [0.0, 4.38, -4.054], [-1.519, 4.423, -3.02], [-4.557, 4.423, -3.02], [-1.519, 1.426, -2.931], [-4.557, 1.426, -2.931], [0.0, 1.469, -1.897], [-3.038, 1.469, -1.897], [-1.519, 4.288, -1.087], [-4.557, 4.288, -1.087], [0.0, 3.079, -1.02], [-3.038, 3.079, -1.02], [0.0, 5.69, -0.913], [-3.038, 5.69, -0.913], [-1.519, 4.504, 0.913], [-4.557, 4.504, 0.913], [-1.519, 1.308, 1.02], [-4.557, 1.308, 1.02], [0.0, 0.099, 1.087], [-3.038, 0.099, 1.087], [-1.519, 2.918, 1.897], [-4.557, 2.918, 1.897], [0.0, 2.961, 2.931], [-3.038, 2.961, 2.931], [0.0, 5.772, 3.02], [-3.038, 5.772, 3.02], [-4.557, 0.006, 4.054], [-1.519, 0.006, 4.054], [0.0, 2.826, 4.864], [-3.038, 2.826, 4.864], [-4.557, 1.616, 4.931], [-1.519, 1.616, 4.931], [-4.56, 4.23, 5.057], [-1.519, 4.227, 5.044], [-3.026, 3.038, 6.874], [-0.015, 3.038, 6.878], [-3.028, 5.639, 6.985], [-0.013, 5.637, 7.0], [-4.557, 4.44, 7.055], [-1.522, 4.425, 7.057], [-3.01, 1.447, 7.84], [-0.034, 1.45, 7.848], [-4.557, 1.504, 8.818], [-1.525, 1.489, 8.941], [-4.55, 4.295, 8.99], [-1.528, 4.299, 9.029], [-6.067, 4.343, 10.035], [-3.05, 4.316, 10.069], [-4.554, 1.394, 10.686], [-1.535, 1.282, 10.906], [-6.019, 0.164, 10.902], [-3.105, 0.151, 10.91], [-5.996, 2.749, 11.031], [-3.123, 2.736, 11.082], [-1.498, 1.542, 12.829], [-1.503, 4.29, 12.853], [-0.106, 2.98, 13.031], [-2.873, 2.979, 13.18], [-1.344, 5.764, 14.096], [-4.622, 3.123, 14.825], [-4.496, 5.255, 16.248], [-2.015, 0.359, 16.427], [-0.227, 2.291, 16.5], [-2.614, 3.268, 16.665], [-1.327, 4.42, 18.525], [-5.649, 0.447, 18.339], [-3.158, 1.347, 18.533], [-4.912, 3.3, 18.589], [-2.585, 3.186, 20.432], [-4.386, 5.147, 20.377], [-0.143, 2.086, 20.458], [-1.96, 0.286, 20.612], [-1.23, 4.206, 22.356], [-5.655, 0.41, 22.418], [-3.154, 1.26, 22.701], [-4.834, 3.268, 22.385]]}}, {"contact_face": "(100)", "contact_strains_percent": [6.1, -3.1], "area_angstrom2": 70.6, "formula": "Au30Ga92O96", "electron_barrier_eV": 0.4, "hole_barrier_eV": 3.79, "interface_energy_J_per_m2": 1.25, "k_mesh": [4, 4, 1], "largest_force_eV_per_angstrom": 0.089, "relaxation_settled": true, "thickest_mixed_layer_angstrom": 0.0, "contact_atoms": 58, "contact_atoms_over_3.6_angstrom_from_the_semiconductors": 44, "structure_from_the_learned_potential": {"lattice_angstrom": [[3.038, 5.808, 0.0], [-9.115, 5.808, 0.0], [-0.414, 3.555, 40.012]], "species": ["Ga", "Ga", "Ga", "Ga", "Ga", "Ga", "Au", "Au", "Au", "Au", "Au", "Au", "Ga", "Ga", "O", "O", "O", "Ga", "O", "O", "O", "O", "O", "Ga", "Ga", "Ga", "Ga", "Ga", "Ga", "Ga", "O", "O", "O", "O", "O", "O", "O", "O", "Ga", "Ga", "Ga", "Ga", "Ga", "Ga", "Ga", "Ga", "O", "O", "O", "O", "O", "O", "O", "O", "O", "O", "O", "O", "O", "O", "O", "O", "Ga", "Ga", "Ga", "Ga", "Ga", "Ga", "Ga", "Ga", "O", "O", "O", "O", "O", "O", "O", "O", "Ga", "Ga", "Ga", "Ga", "Ga", "Ga", "Ga", "Ga", "O", "O", "O", "O", "O", "O", "O", "O", "O", "O", "O", "O", "O", "O", "O", "O", "Ga", "Ga", "Ga", "Ga", "Ga", "Ga", "Ga", "Ga", "O", "O", "O", "O", "O", "O", "O", "O", "Ga", "Ga", "Ga", "Ga", "Ga", "Ga", "Ga", "Ga", "O", "O", "O", "O", "O", "O", "O", "O", "O", "O", "O", "O", "O", "O", "O", "O", "Ga", "Ga", "Ga", "Ga", "Ga", "Ga", "Ga", "Ga", "O", "O", "O", "O", "O", "O", "O", "O", "Ga", "Ga", "Ga", "Ga", "Ga", "Ga", "Ga", "O", "O", "O", "O", "O", "O", "Ga", "O", "O", "Ga", "Ga", "Au", "Au", "Au", "Au", "Au", "Au", "Ga", "Ga", "Ga", "Ga", "Ga", "Ga", "Au", "Au", "Au", "Au", "Au", "Au", "Ga", "Ga", "Ga", "Ga", "Ga", "Ga", "Au", "Au", "Au", "Au", "Au", "Au", "Ga", "Ga", "Ga", "Ga", "Ga", "Ga", "Au", "Au", "Au", "Au", "Au", "Au"], "cartesian_positions_angstrom": [[0.44, 7.078, -16.061], [-5.676, 10.957, -15.76], [-2.547, 8.765, -15.46], [0.62, 3.139, -14.933], [-5.182, 6.862, -14.73], [-2.122, 4.262, -14.763], [-6.708, 4.821, -14.087], [-0.752, 1.11, -14.072], [-2.808, 6.576, -13.803], [-0.026, 5.42, -14.076], [-6.1, 9.097, -13.902], [-3.459, 2.37, -13.763], [-7.539, 7.035, -13.094], [-4.397, 4.628, -13.055], [-7.591, 7.384, -11.123], [-4.574, 4.311, -11.08], [-4.563, 7.484, -11.021], [-6.044, 8.788, -10.823], [-1.531, 4.206, -10.996], [-1.471, 1.656, -11.0], [1.502, 4.155, -10.98], [-4.523, 10.011, -10.965], [-1.548, 7.522, -10.952], [-2.996, 2.87, -10.819], [-0.04, 2.978, -10.726], [-3.071, 8.716, -10.716], [1.522, 5.823, -10.098], [-1.527, 5.842, -10.087], [-4.561, 5.908, -10.033], [-7.591, 5.806, -10.031], [0.001, 5.854, -9.067], [-0.006, 0.05, -9.047], [-3.037, 5.88, -9.036], [-6.076, 5.873, -9.018], [-6.079, 8.689, -8.91], [-3.042, 2.93, -8.907], [0.012, 2.874, -8.861], [-3.037, 8.746, -8.848], [-4.576, 8.747, -7.822], [-7.578, 8.744, -7.825], [-1.529, 2.935, -7.838], [-4.54, 2.939, -7.823], [0.001, 5.759, -7.063], [3.033, 5.771, -7.051], [-3.033, 5.763, -7.048], [-6.076, 5.753, -7.034], [-4.568, 10.371, -7.011], [1.524, 4.562, -7.018], [-1.517, 4.559, -7.021], [-4.55, 4.562, -7.0], [-1.526, 1.343, -6.907], [-4.56, 7.15, -6.9], [-1.511, 7.149, -6.904], [-7.59, 7.149, -6.897], [-3.036, 5.963, -5.072], [0.001, 5.96, -5.076], [-6.076, 5.961, -5.067], [-0.002, 0.155, -5.072], [-3.038, 8.578, -4.931], [-3.038, 2.77, -4.931], [-6.076, 8.578, -4.931], [0.0, 2.77, -4.931], [-1.519, 7.369, -4.864], [-1.519, 1.561, -4.864], [-4.557, 7.369, -4.864], [-7.596, 7.369, -4.864], [-3.038, 4.38, -4.054], [0.0, 4.38, -4.054], [-6.076, 4.38, -4.054], [-6.076, 10.188, -4.054], [-1.519, 4.423, -3.02], [1.519, 4.423, -3.02], [-4.557, 4.423, -3.02], [-4.557, 10.231, -3.02], [-1.519, 7.234, -2.931], [-1.519, 1.426, -2.931], [-4.557, 7.234, -2.931], [-7.596, 7.234, -2.931], [0.0, 7.276, -1.897], [0.0, 1.469, -1.897], [-3.038, 7.276, -1.897], [-6.076, 7.276, -1.897], [-1.519, 4.288, -1.087], [1.519, 4.288, -1.087], [-4.557, 4.288, -1.087], [-4.557, 10.096, -1.087], [0.0, 3.079, -1.02], [-6.076, 8.886, -1.02], [-3.038, 3.079, -1.02], [-3.038, 8.886, -1.02], [0.0, 5.69, -0.913], [-6.076, 11.498, -0.913], [-3.038, 5.69, -0.913], [-6.076, 5.69, -0.913], [-1.519, 4.504, 0.913], [1.519, 4.504, 0.913], [-4.557, 4.504, 0.913], [-4.557, 10.312, 0.913], [-1.519, 7.116, 1.02], [-1.519, 1.308, 1.02], [-4.557, 7.116, 1.02], [-7.596, 7.116, 1.02], [0.0, 5.907, 1.087], [0.0, 0.099, 1.087], [-3.038, 5.907, 1.087], [-6.076, 5.907, 1.087], [-1.519, 2.918, 1.897], [1.519, 2.918, 1.897], [-4.557, 2.918, 1.897], [-4.557, 8.726, 1.897], [0.0, 2.961, 2.931], [-6.076, 8.769, 2.931], [-3.038, 2.961, 2.931], [-3.038, 8.769, 2.931], [0.0, 5.772, 3.02], [-6.076, 11.58, 3.02], [-3.038, 5.772, 3.02], [-6.076, 5.772, 3.02], [1.519, 5.814, 4.054], [-7.596, 5.814, 4.054], [-1.519, 5.814, 4.054], [-4.557, 5.814, 4.054], [0.0, 2.826, 4.864], [-6.076, 8.634, 4.864], [-3.038, 2.826, 4.864], [-3.038, 8.634, 4.864], [-7.596, 7.424, 4.931], [-4.557, 7.424, 4.931], [-1.519, 1.616, 4.931], [-1.519, 7.424, 4.931], [1.517, 4.232, 5.073], [-4.557, 10.041, 5.069], [-1.519, 4.234, 5.077], [-4.555, 4.232, 5.073], [-3.042, 8.854, 6.896], [-0.007, 3.045, 6.906], [-3.031, 3.042, 6.908], [-6.073, 8.852, 6.9], [-6.083, 11.44, 7.004], [-0.002, 5.634, 7.026], [-3.042, 5.631, 7.018], [-6.066, 5.63, 7.014], [-4.558, 10.249, 7.034], [-4.553, 4.424, 7.051], [1.514, 4.432, 7.049], [-1.521, 4.434, 7.064], [-0.014, 1.448, 7.826], [0.011, 7.259, 7.84], [-3.053, 7.258, 7.822], [-6.06, 7.256, 7.821], [-7.596, 7.254, 8.852], [-1.531, 7.318, 8.862], [-1.514, 1.454, 8.907], [-4.553, 7.311, 8.902], [-4.556, 10.125, 9.02], [1.519, 4.311, 9.039], [-4.55, 4.333, 9.049], [-1.52, 4.337, 9.069], [-6.08, 4.389, 10.035], [-6.071, 10.096, 10.036], [0.009, 4.353, 10.09], [-3.04, 4.371, 10.102], [-7.561, 7.289, 10.722], [-1.481, 7.217, 10.728], [-1.564, 1.518, 10.816], [0.027, 2.671, 10.952], [-6.106, 5.992, 10.969], [-3.023, 6.04, 10.982], [-3.088, 2.729, 11.001], [0.013, 5.988, 10.999], [-6.065, 8.519, 11.023], [-4.589, 7.216, 10.808], [0.016, 0.078, 11.08], [-3.048, 8.615, 11.125], [-3.086, 8.96, 13.094], [2.892, 5.573, 13.054], [-1.089, 2.031, 13.76], [-4.503, 6.894, 13.944], [-1.474, 4.782, 14.105], [1.312, 3.616, 13.817], [-3.802, 3.318, 14.075], [-6.947, 5.38, 14.073], [0.628, 5.936, 14.754], [-5.424, 9.141, 14.737], [-2.107, 7.076, 14.949], [-8.076, 7.24, 15.466], [-4.978, 5.058, 15.794], [-1.968, 3.116, 16.066], [-6.782, 9.039, 16.941], [-0.643, 5.214, 17.109], [-3.757, 7.133, 17.017], [-1.097, 0.692, 16.938], [-4.33, 2.765, 17.078], [-7.313, 4.599, 16.959], [0.037, 2.852, 18.028], [-3.054, 4.898, 18.101], [-6.137, 6.728, 17.975], [-6.131, 10.699, 18.86], [-0.026, 6.939, 18.92], [-3.197, 8.866, 18.929], [-7.188, 8.434, 19.943], [-1.122, 4.582, 19.977], [-4.256, 6.61, 19.988], [-0.736, 1.386, 20.029], [-3.881, 3.406, 20.037], [-6.921, 5.361, 20.074], [1.232, 4.945, 21.062], [-1.918, 6.853, 21.079], [-4.94, 8.89, 21.171], [-7.965, 7.08, 22.05], [-1.937, 3.072, 21.908], [-5.028, 5.122, 21.98], [-6.83, 9.251, 23.046], [-0.652, 5.198, 22.94], [-3.871, 7.257, 23.072], [-1.228, 0.842, 23.001], [-4.347, 2.757, 22.902], [-7.325, 4.758, 23.061]]}, "structure_relaxed_in_r2scan": {"lattice_angstrom": [[3.038, 5.808, 0.0], [-9.115, 5.808, 0.0], [-0.466, 3.844, 39.808]], "species": ["Ga", "Ga", "Ga", "Ga", "Ga", "Ga", "Au", "Au", "Au", "Au", "Au", "Au", "Ga", "Ga", "O", "O", "O", "Ga", "O", "O", "O", "O", "O", "Ga", "Ga", "Ga", "Ga", "Ga", "Ga", "Ga", "O", "O", "O", "O", "O", "O", "O", "O", "Ga", "Ga", "Ga", "Ga", "Ga", "Ga", "Ga", "Ga", "O", "O", "O", "O", "O", "O", "O", "O", "O", "O", "O", "O", "O", "O", "O", "O", "Ga", "Ga", "Ga", "Ga", "Ga", "Ga", "Ga", "Ga", "O", "O", "O", "O", "O", "O", "O", "O", "Ga", "Ga", "Ga", "Ga", "Ga", "Ga", "Ga", "Ga", "O", "O", "O", "O", "O", "O", "O", "O", "O", "O", "O", "O", "O", "O", "O", "O", "Ga", "Ga", "Ga", "Ga", "Ga", "Ga", "Ga", "Ga", "O", "O", "O", "O", "O", "O", "O", "O", "Ga", "Ga", "Ga", "Ga", "Ga", "Ga", "Ga", "Ga", "O", "O", "O", "O", "O", "O", "O", "O", "O", "O", "O", "O", "O", "O", "O", "O", "Ga", "Ga", "Ga", "Ga", "Ga", "Ga", "Ga", "Ga", "O", "O", "O", "O", "O", "O", "O", "O", "Ga", "Ga", "Ga", "Ga", "Ga", "Ga", "Ga", "O", "O", "O", "O", "O", "O", "Ga", "O", "O", "Ga", "Ga", "Au", "Au", "Au", "Au", "Au", "Au", "Ga", "Ga", "Ga", "Ga", "Ga", "Ga", "Au", "Au", "Au", "Au", "Au", "Au", "Ga", "Ga", "Ga", "Ga", "Ga", "Ga", "Au", "Au", "Au", "Au", "Au", "Au", "Ga", "Ga", "Ga", "Ga", "Ga", "Ga", "Au", "Au", "Au", "Au", "Au", "Au"], "cartesian_positions_angstrom": [[0.424, 7.083, -15.938], [-5.587, 10.795, -15.724], [-2.525, 8.723, -15.38], [0.506, 3.04, -14.814], [-5.345, 6.828, -14.787], [-2.156, 4.212, -14.579], [-6.736, 4.729, -13.889], [-0.669, 0.83, -14.01], [-2.907, 6.594, -13.886], [-0.041, 5.374, -14.018], [-6.15, 9.077, -13.736], [-3.464, 2.3, -13.564], [-7.513, 7.05, -13.024], [-4.388, 4.633, -13.005], [-7.643, 7.364, -11.065], [-4.581, 4.33, -11.025], [-4.536, 7.485, -10.976], [-6.022, 8.823, -10.969], [-1.513, 4.208, -10.94], [-1.45, 1.648, -10.936], [1.478, 4.166, -10.911], [-4.484, 10.032, -10.892], [-1.566, 7.515, -10.869], [-2.989, 2.86, -10.875], [-0.032, 2.972, -10.688], [-3.059, 8.725, -10.69], [1.52, 5.821, -10.056], [-1.531, 5.838, -10.049], [-4.562, 5.922, -10.0], [-7.593, 5.815, -9.979], [-0.002, 5.856, -9.01], [-0.01, 0.045, -8.985], [-3.042, 5.867, -8.983], [-6.072, 5.884, -8.964], [-6.076, 8.702, -8.938], [-3.035, 2.932, -8.902], [0.014, 2.88, -8.815], [-3.033, 8.752, -8.809], [-4.593, 8.747, -7.844], [-7.552, 8.746, -7.841], [-1.536, 2.935, -7.835], [-4.527, 2.937, -7.826], [0.002, 5.745, -7.054], [3.035, 5.762, -7.039], [-3.035, 5.758, -7.04], [-6.075, 5.742, -7.024], [-4.57, 10.356, -6.966], [1.528, 4.546, -6.967], [-1.52, 4.547, -6.968], [-4.546, 4.548, -6.951], [-1.528, 1.341, -6.87], [-4.562, 7.156, -6.869], [-1.508, 7.149, -6.87], [-7.585, 7.153, -6.866], [-3.037, 5.971, -5.039], [0.001, 5.965, -5.042], [-6.077, 5.967, -5.036], [-0.0, 0.163, -5.038], [-3.038, 8.578, -4.931], [-3.038, 2.77, -4.931], [-6.076, 8.578, -4.931], [0.0, 2.77, -4.931], [-1.519, 7.369, -4.864], [-1.519, 1.561, -4.864], [-4.557, 7.369, -4.864], [-7.596, 7.369, -4.864], [-3.038, 4.38, -4.054], [0.0, 4.38, -4.054], [-6.076, 4.38, -4.054], [-6.076, 10.188, -4.054], [-1.519, 4.423, -3.02], [1.519, 4.423, -3.02], [-4.557, 4.423, -3.02], [-4.557, 10.231, -3.02], [-1.519, 7.234, -2.931], [-1.519, 1.426, -2.931], [-4.557, 7.234, -2.931], [-7.596, 7.234, -2.931], [0.0, 7.276, -1.897], [0.0, 1.469, -1.897], [-3.038, 7.276, -1.897], [-6.076, 7.276, -1.897], [-1.519, 4.288, -1.087], [1.519, 4.288, -1.087], [-4.557, 4.288, -1.087], [-4.557, 10.096, -1.087], [0.0, 3.079, -1.02], [-6.076, 8.886, -1.02], [-3.038, 3.079, -1.02], [-3.038, 8.886, -1.02], [0.0, 5.69, -0.913], [-6.076, 11.498, -0.913], [-3.038, 5.69, -0.913], [-6.076, 5.69, -0.913], [-1.519, 4.504, 0.913], [1.519, 4.504, 0.913], [-4.557, 4.504, 0.913], [-4.557, 10.312, 0.913], [-1.519, 7.116, 1.02], [-1.519, 1.308, 1.02], [-4.557, 7.116, 1.02], [-7.596, 7.116, 1.02], [0.0, 5.907, 1.087], [0.0, 0.099, 1.087], [-3.038, 5.907, 1.087], [-6.076, 5.907, 1.087], [-1.519, 2.918, 1.897], [1.519, 2.918, 1.897], [-4.557, 2.918, 1.897], [-4.557, 8.726, 1.897], [0.0, 2.961, 2.931], [-6.076, 8.769, 2.931], [-3.038, 2.961, 2.931], [-3.038, 8.769, 2.931], [0.0, 5.772, 3.02], [-6.076, 11.58, 3.02], [-3.038, 5.772, 3.02], [-6.076, 5.772, 3.02], [1.519, 5.814, 4.054], [-7.596, 5.814, 4.054], [-1.519, 5.814, 4.054], [-4.557, 5.814, 4.054], [0.0, 2.826, 4.864], [-6.076, 8.634, 4.864], [-3.038, 2.826, 4.864], [-3.038, 8.634, 4.864], [-7.596, 7.424, 4.931], [-4.557, 7.424, 4.931], [-1.519, 1.616, 4.931], [-1.519, 7.424, 4.931], [1.517, 4.224, 5.042], [-4.558, 10.036, 5.037], [-1.519, 4.229, 5.044], [-4.556, 4.223, 5.039], [-3.047, 8.847, 6.866], [-0.011, 3.041, 6.874], [-3.028, 3.04, 6.875], [-6.072, 8.845, 6.87], [-6.088, 11.453, 6.96], [0.001, 5.645, 6.977], [-3.046, 5.642, 6.97], [-6.064, 5.642, 6.967], [-4.559, 10.258, 7.027], [-4.554, 4.428, 7.042], [1.515, 4.435, 7.044], [-1.52, 4.444, 7.059], [-0.032, 1.448, 7.838], [0.02, 7.257, 7.848], [-3.077, 7.253, 7.837], [-6.045, 7.252, 7.841], [-7.598, 7.243, 8.815], [-1.535, 7.31, 8.822], [-1.521, 1.45, 8.918], [-4.556, 7.296, 8.929], [-4.557, 10.11, 8.967], [1.523, 4.318, 8.988], [-4.55, 4.334, 8.991], [-1.518, 4.332, 9.017], [-6.079, 4.369, 9.991], [-6.069, 10.071, 10.001], [0.013, 4.346, 10.055], [-3.041, 4.363, 10.061], [-7.574, 7.266, 10.698], [-1.487, 7.21, 10.696], [-1.568, 1.519, 10.903], [0.052, 2.67, 10.878], [-6.139, 5.965, 10.899], [-3.004, 6.021, 10.919], [-3.113, 2.731, 10.944], [-0.009, 5.975, 10.948], [-6.09, 8.505, 10.976], [-4.606, 7.178, 10.94], [0.035, 0.037, 11.035], [-3.004, 8.624, 11.076], [-3.108, 8.928, 13.049], [2.866, 5.518, 13.011], [-1.113, 2.014, 13.585], [-4.502, 6.91, 13.761], [-1.471, 4.743, 14.051], [1.382, 3.534, 13.88], [-3.864, 3.446, 14.036], [-6.935, 5.44, 13.903], [0.637, 5.902, 14.628], [-5.304, 9.159, 14.779], [-2.047, 7.069, 14.815], [-8.102, 7.223, 15.415], [-5.023, 5.122, 15.714], [-1.916, 3.018, 15.976], [-6.86, 9.158, 16.878], [-0.565, 5.112, 17.016], [-3.702, 7.109, 16.795], [-1.066, 0.61, 16.789], [-4.259, 2.773, 16.994], [-7.349, 4.836, 16.884], [-0.011, 2.793, 18.029], [-2.978, 4.925, 18.001], [-6.1, 6.924, 17.916], [-6.173, 10.79, 18.842], [-0.02, 6.933, 18.787], [-3.194, 8.92, 18.675], [-7.243, 8.552, 19.915], [-1.117, 4.688, 19.936], [-4.206, 6.695, 19.789], [-0.791, 1.407, 20.066], [-3.881, 3.421, 19.92], [-6.863, 5.366, 19.916], [1.24, 4.993, 21.17], [-1.94, 6.991, 21.056], [-4.892, 8.942, 20.986], [-7.99, 6.976, 21.908], [-2.004, 3.166, 21.851], [-4.973, 5.302, 21.819], [-6.749, 9.069, 22.937], [-0.741, 5.349, 22.837], [-3.931, 7.514, 23.051], [-1.264, 0.976, 23.068], [-4.412, 2.983, 22.845], [-7.234, 4.752, 22.965]]}}], "notes_on_the_results": {"notes": ["at electron barriers under 0.31 eV the Fermi level is inside r²SCAN's own conduction band, whose electrons may hold the barrier up", "the search could add or remove atoms at the chemical potentials given, as if from a reservoir, and the interface energy includes what that gained; had the two crystals been their only source, with pure elements left over, the same cells would give 1.37 J/m², or less if those elements reacted in turn", "the valence edge is the highest level on the k-mesh, without spin–orbit coupling, so the gap and the hole barrier may be a little over this method's converged values"]}, "run_times": ["structure search with the learned potential PET-MAD, 2 runs (108 to 218 atoms): 678 to 825 s each on 16 vCPUs (AMD EPYC).", "r²SCAN relaxation, 2 runs (108 to 218 atoms): 93 to 1,642 s each on 16 vCPUs (AMD EPYC).", "r²SCAN single point (108 atoms): 399 s on 16 vCPUs (AMD EPYC).", "r²SCAN single point (218 atoms): 214 s on 60 vCPUs (AMD EPYC)."]}